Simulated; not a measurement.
{"material": "amorphous As₂₈Sb₂₇Te₄₅", "family": "selector and phase-change alloys", "design": {"base": "Te", "second": "As", "second_percent": 28, "third": "Sb", "third_percent": 27, "fourth": null, "fourth_percent": 0}, "nominal_atomic_percent": {"As": 28.0, "Sb": 27.0, "Te": 45.0}, "method": "A learned potential (a NEP) cooled 6 melts of about 100 atoms (starting temperature 1200 K) at 0.7 to 2.1 K/ps, under 0.3 GPa, and another, PET-MAD, annealed them. r²SCAN+rVV10 then relaxed each glass's atoms and volume at 0 K. The melts were cooled under a load, which was chosen to bring six trial glasses near their measured densities. So fast a quench leaves more disorder than a real glass has, and the composition may really crystallise or unmix. VASP then calculated the cells in r²SCAN+rVV10 at one k-point, without spin. A cell counts as relaxed if no force is over 0.15 eV/Å. A learned potential proposes how the ions follow a strain or a field, and directions in which it slides are pinned. That can leave one cell's modulus a fifth too high. The moduli are Voigt's averages, an upper bound. Neighbours are counted within 0.4 Å of the sum of their covalent radii but not across four-membered rings, and their means are over the atoms. The mean bond length averages each kind of bond's median. The formation energy is from the elements' crystals and molecules, whose runs had their own cutoff and k-meshes, with no correction. The electrons' responses are plain r²SCAN's. The spectrum is of independent electrons on a finer mesh, with the empty bands raised by HSE06's shift. Tauc's line is fitted where α is 100,000 to 400,000 per cm. The index is at 1550 nm, from that spectrum alone. The index leaves out the defects' absorption, below the Tauc gap or under 0.25 eV in r²SCAN. A nearly gapless cell's index can be a fifth from the others'.", "check_against_measurements": {"summary": "Against measurements on chalcogenide films and glasses, this method's mean error, and its root-mean-square error in a change, were: density 3% low and 4% (32 cases, and 1 with no value); Young's modulus 14% low and 20% (32 cases); index 7% high and 11% (18 cases); dielectric constant κ 4% high and 24% (8 cases, and 2 with no value); Tauc gap 22% low and 29% (27 cases). Over amorphous materials of all sorts, they were 1% high and 2% for 50 bond lengths, and 1% high and 13% for 53 coordination numbers. Between like materials the Tauc gap did no better than predicting no change. There were too few cases to judge dielectric constant κ. No formation energy or thermal conductivity was compared.", "properties": {"density": {"bar": "met", "least_change_taken_as_resolved": "10%"}, "Young's modulus": {"bar": "missed, with an error in a change of 20%, against a bar of 13% and 44% for predicting no change", "least_change_taken_as_resolved": "22%"}, "refractive index": {"bar": "missed, with an error in a change of 11%, against a bar of 3.5% and 22% for predicting no change", "least_change_taken_as_resolved": "13%"}, "mean bond length": {"bar": "missed, with an error in a change of 2.7% among films, against a bar of 2% and 22% for predicting no change", "least_change_taken_as_resolved": "4%"}, "mean coordination number": {"bar": "missed, with an error in a change of 13% (15% among films), against a bar of 10% and 69% for predicting no change", "least_change_taken_as_resolved": "17%"}}, "failed": {"Tauc gap, between like materials": "an error in a change of 29%, against a bar of 9% and 24% for predicting no change"}}, "remarks": ["Tauc's line is fitted to the cells' mean r²SCAN spectrum of independent electrons, raised by that much, where α is 100,000 to 400,000 cm⁻¹."], "density_g_per_cm3": {"mean": 5.732, "standard_error": 0.029, "cells": 6}, "youngs_modulus_gpa": {"mean": 25.033, "standard_error": 0.576, "cells": 5}, "refractive_index": {"mean": 5.037, "standard_error": 0.124, "cells": 4}, "tauc_gap_ev": {"mean": 0.561, "standard_error": 0.056, "cells": 4}, "mean_coordination": {"mean": 2.683, "standard_error": 0.02, "cells": 6}, "mean_bond_length_angstrom": {"mean": 2.763, "standard_error": 0.005, "cells": 6}, "formation_energy_ev_per_atom": {"mean": 0.053, "standard_error": 0.002, "cells": 6}, "reuss_lower_bound_on_youngs_modulus_gpa": 22.343, "neighbours": {"As": {"As": {"number": 1.56, "median_distance_angstrom": 2.495}, "Sb": {"number": 0.613, "median_distance_angstrom": 2.72}, "Te": {"number": 0.869, "median_distance_angstrom": 2.655}}, "Sb": {"As": {"number": 0.636, "median_distance_angstrom": 2.72}, "Sb": {"number": 0.185, "median_distance_angstrom": 2.934}, "Te": {"number": 2.426, "median_distance_angstrom": 2.894}}, "Te": {"As": {"number": 0.541, "median_distance_angstrom": 2.655}, "Sb": {"number": 1.456, "median_distance_angstrom": 2.894}, "Te": {"number": 0.126, "median_distance_angstrom": 2.818}}}, "spectrum": {"note": "Near and below the gap it includes the defect states that so fast a quench leaves.", "photon_energy_ev": [0.1, 0.6, 1.1, 1.6, 2.1, 2.6, 3.1, 3.6], "epsilon_2": [0.0, 5.181, 10.444, 17.013, 22.121, 22.8, 19.602, 15.995]}, "notes_on_the_results": {"remarks": ["1 of the 6 melts showed Bragg peaks at first, and ended amorphous only when cooled again, faster.", "Cell 2 gave no response to a field. The electrons didn't reach self-consistency.", "Cell 3 gave no response to a field. Its gap in r²SCAN is under 0.25 eV, which is too narrow for a finite field.", "Cell 3 gave no elastic constants. They came out unstable, which this method's noise can cause.", "Cell 4 gave no response to a field. The electrons didn't reach self-consistency.", "HSE06's highest filled and lowest empty levels at Γ, which may be a defect's, lie 0.85, 0.91, 0.32, 0.54 eV apart in the cells. It puts the six levels on each side of the gap 0.26 eV further apart, on average, than r²SCAN does.", "The cells' own indices are 5.382, 4.985, 4.980, 4.856, and those cells' mean density is 5.718 g/cm³.", "These cells' mean spectrum absorbs at the index's wavelength (α is about 50,000 cm⁻¹), so that figure is the real part."]}, "run_times": ["melt and quench on a learned NEP in LAMMPS, and an anneal on PET-MAD-S 1.6, 6 runs (98 to 102 atoms): 1,030 to 1,570 s each on 4 vCPUs (AMD EPYC).", "r²SCAN+rVV10 relaxation in VASP, 6 runs (98 to 102 atoms): 710 to 2,574 s each on 16 vCPUs (AMD EPYC, Intel Xeon).", "r²SCAN response to a field in VASP (98 atoms): 6,892 s on 16 vCPUs (AMD EPYC).", "r²SCAN+rVV10 force constants in VASP (98 atoms): 493 s on 16 vCPUs (Intel Xeon).", "r²SCAN+rVV10 elastic constants in VASP, 5 runs (98 to 102 atoms): 985 to 1,616 s each on 16 vCPUs (AMD EPYC, Intel Xeon).", "HSE06 levels in VASP, 4 runs (98 to 102 atoms): 155 to 274 s each on 16 vCPUs (AMD EPYC, Intel Xeon).", "r²SCAN optical spectrum in VASP, 4 runs (98 to 102 atoms): 445 to 905 s each on 16 vCPUs (AMD EPYC, Intel Xeon).", "r²SCAN response to a field in VASP, with no result, 3 runs: 94 to 9,435 s each on 16 vCPUs (AMD EPYC).", "r²SCAN+rVV10 elastic constants in VASP, with no result: 1,751 s on 16 vCPUs (AMD EPYC)."]}